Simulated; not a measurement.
{"formula": "K3PaTe4", "space_group": "Cmmm", "property": "refractive index and optical absorption", "method": {"name": "r²SCAN+rVV10 by independent particles, moved to HSE06's gap, without excitons, local fields, phonons or spin–orbit coupling", "program": "dft", "known_error": "In our tests on 54 crystals with direct gaps over 1.2 eV, it missed the refractive index measured below the gap by 3% on average, while Abbe numbers were about a quarter too high, and absorption near the edge was often only half the measured."}, "notes": ["If p, d or f levels of Pa and Te form a band edge, spin–orbit coupling mixes them, which can brighten a weak or forbidden transition, though not one that parity forbids, and can shrink the spread between polarisations. r²SCAN+rVV10 misplaces the f levels of Pa, so the transitions from or to them are unreliable.", "The onsets share the error of HSE06's gap. In our three tests on gaps that end in an empty f level, HSE06 without spin–orbit coupling lay 0 to 1.1 eV above the measured optical gap.", "Coordinates of k are in the reciprocal axes of the conventional cell.", "The remaining notes are on the crystal's structure and ground state.", "Few compounds of Pa have been made, so a missing competing phase is likelier than usual.", "Without spin–orbit coupling, a narrow gap in r²SCAN+rVV10 of a compound of Sb, Te, Hg or Tl can be too wide as well as too narrow.", "With spin–orbit coupling a gap in r²SCAN+rVV10 is usually too narrow, so it needn't be nearer the real one than the gap without."], "caution": "Some of these results are doubtful; see the notes after them.", "values": {"refractive_index_at_long_wavelengths": 2.4, "electronic_permittivity": 5.74, "refractive_index_at_589_nm": 2.95, "refractive_index_at_589_nm_by_polarisation": {"along a": 2.5, "along b": 3.11, "along c": 3.22}, "birefringence_at_long_wavelengths": 0.276, "birefringence_at_589_nm": 0.72, "abbe_number": null, "onset_of_direct_absorption_at_1_per_μm_eV": 1.95, "onset_above_band_gap_eV": 0.37, "onset_of_direct_absorption_at_10_per_μm_eV": 2.29, "direct_absorption_at_589_nm_per_μm": 5.1, "efficiency_of_an_ideal_solar_cell_0.5_μm_thick_by_direct_absorption_percent": 18.4}, "structure": {"cell": {"a": 9.838, "b": 13.463, "c": 4.628}, "sites": [["K", "2a", 0, 0, 0], ["K", "4f", 0.25, 0.25, 0.5], ["Pa", "2b", 0.5, 0, 0], ["Te", "4h", 0.2915, 0, 0.5], ["Te", "4i", 0, 0.2825, 0]], "relaxed_in": "r²SCAN+rVV10", "starting_structure": "a calculated one from the Alexandria database"}, "ground_state": {"method": "r²SCAN+rVV10", "program": "dft", "energy_above_hull_meV_per_atom": 32, "magnetic_order": "none"}, "notes_on_the_results": {"notes": ["Every transition is moved up by 0.83 eV, which makes the least direct gap 1.85 eV, as in HSE06. The band gap in HSE06 is 1.58 eV, and without phonons nothing is absorbed between the two.", "The transition across r²SCAN+rVV10's least direct gap, at the zone-boundary point k = (0, 1, 0), is forbidden or nearly so: its Kane energy 2|p|²/m is under 0.01 eV. The first transition at that point whose mean Kane energy is 1 eV or more lies 1.79 eV higher.", "Some polarisation reaches 1 per μm at 1.93 eV, and at 2.25 eV all of them do, a spread of 0.33 eV. By axis, it is first reached at 2.25 eV along a, 2.07 eV along b and 1.93 eV along c.", "Up to 9 eV, the mean ε₂, smoothed by 0.1 eV, has peaks of 5.2 at 2.7 eV, 8.4 at 4.3 eV and 5.6 at 6.0 eV.", "Light of 589 nm lies above the direct gap, so the index there is the real part of a complex one, which we haven't tested and which can change fast with the wavelength. The mean index rises by 0.3384 from 656 to 486 nm, for an Abbe number of 5.8, which doesn't count, since the crystal absorbs at or near those wavelengths.", "Sunlight (AM1.5G) offers 26.2 mA/cm² above the band gap of 1.58 eV, of which a film 500 nm thick on a mirror, with no reflection at its front, absorbs 15.8 by direct transitions. With only the radiative loss of a perfect absorber with that gap, a film's efficiency would be 18.4%.", "Spin–orbit coupling, which is left out, narrows the least direct gap by 0.17 eV, and may move the onsets by as much. The absorption at 589 nm could then be much stronger.", "The remaining notes are on the crystal's structure and ground state.", "The crystal lies 32 meV per atom above another structure of this formula, one built by analogy with a form of Na₃PaTe₄, in space group P2/c."]}, "run_times": {"this_property": ["HSE06 single point with band energies (8 atoms, 54 k-points, bands at 7 k-points): 3.1 min on 16 vCPUs (Intel Xeon).", "r²SCAN+rVV10 single point with independent-particle optics (8 atoms, 120 k-points, 60-point k-mesh for the optics, 116 bands, k·p interpolation between the k-points): 99 s on 4 vCPUs (Intel Xeon).", "r²SCAN+rVV10 single point with independent-particle optics (8 atoms, 120 k-points, 1 k-point for the optics, 27 empty bands): 46 s on 4 vCPUs (Intel Xeon).", "Together these used 59 vCPU-minutes."]}}